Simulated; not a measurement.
{"formula": "FeInO3", "space_group": "Pnma", "property": "relaxed structure and formation energy", "method": {"name": "r²SCAN+U (U = 2.5 eV on Fe)", "program": "dft", "known_error": "On oxides and halides with a U in our tests, it missed measured formation enthalpies by 0.03 eV per atom and volumes by 1% on average. Its competing phases and elements may have used any of our builds. Put on one zero, their energies agreed within 0.13 meV per atom in nine of ten, but about one magnetic run in fifty ended in another state."}, "notes": ["A learned potential took the relaxation's first steps, and DFT finished it. No distortion of lower symmetry was looked for, except any that an order of spins or orbitals brings, so the crystal may be unstable against one.", "The hull is built from a list of measured and predicted phases of these elements, in the same method. Most of those were relaxed by a learned potential and then loosely by DFT, which in a few left the potential's cell as it was.", "The energies of the metals with a U, and of O₂, F₂ and Cl₂, each have a shift that is fitted to measured formation enthalpies.", "A label such as O1 counts that element's sites, in the structure's order.", "The formation energy is relative to Fe's fitted energy, tetragonal In and O₂'s fitted energy.", "In our tests on oxides, the gap in r²SCAN with a U missed measured ones by 0.5 eV on average, and was about as often too wide as too narrow.", "r²SCAN+U can choose the wrong magnetic order, or give one to a crystal that really has none."], "structure": {"cell": {"a": 5.408, "b": 7.745, "c": 5.181}, "sites": [["Fe", "4a", 0, 0, 0], ["In", "4c", 0.0618, 0.25, 0.4769], ["O", "4c", 0.4368, 0.25, 0.6313], ["O", "8d", 0.1954, 0.5704, 0.6922]], "relaxed_in": "r²SCAN+U (U = 2.5 eV on Fe)", "before_relaxation": {"source": "a calculated one from the Alexandria database", "space_group": "Pnma", "cell": {"a": 5.469, "b": 7.858, "c": 5.257}, "sites": [["Fe", "4a", 0, 0, 0], ["In", "4c", 0.06, 0.25, 0.4771], ["O", "4c", 0.4359, 0.25, 0.6313], ["O", "8d", 0.1955, 0.5707, 0.6922]]}}, "values": {"formation_energy_eV_per_atom": -1.762, "energy_above_hull_meV_per_atom": 59, "band_gap_eV": 2.12, "gap_is_direct": false, "least_direct_gap_eV": 2.48, "density_g_per_cm3": 6.69, "volume_Å3_per_atom": 10.85, "magnetic_order": "antiferromagnetic", "kind_of_order_is_decided_in_this_method": true, "net_moment_μB_per_formula_unit": 0.0, "dimensions_of_bonding": 3, "is_polar": false, "nearest_neighbours_Å": {"Fe–O": 1.99, "In–O": 2.14}, "neighbours": {"Fe": "6 O (2 at 1.99, 2 at 2.00 and 2 at 2.08 Å) [FeO₆ octahedron, angles 85 to 95°]", "In": "8 O (6 at 2.14 to 2.42 and 2 at 2.81 Å) [1 more O at 3.22 Å]", "O1": "2 Fe at 2.08 Å and 2 In at 2.14 and 2.18 Å", "O2": "2 Fe at 1.99 and 2.00 Å and 3 In (1 at 2.15, 1 at 2.42 and 1 at 2.81 Å)"}, "shortest_distances_of_other_pairs_Å": {"Fe–In": 3.06, "In–In": 3.58, "Fe–Fe": 3.74}, "lowest_mixture_of_other_formulas": [{"formula": "Fe2O3", "space_group": "R-3c", "share_of_atoms": 0.5, "formation_energy_eV_per_atom": -1.703, "structure_is_from": "the Materials Project"}, {"formula": "In2O3", "space_group": "Ia-3", "share_of_atoms": 0.5, "formation_energy_eV_per_atom": -1.94, "structure_is_from": "the Materials Project"}], "energy_above_that_mixture_meV_per_atom": 59}, "measured": ["Measured on InFeO3 (P63/mmc): volume 11.67 Å³/atom (296 K, diffraction)."], "notes_on_the_results": {"notes": ["Through its 6 O, Fe shares faces with 2 In, edges with 4 In, and corners with 6 Fe (Fe–O–Fe 137 to 140°) and 2 In. Through its 8 O, In shares faces with 2 Fe, edges with 4 Fe and 4 In, and corners with 2 Fe and 6 In.", "Another structure of this formula, a measured one (COD 2009424) in space group P6_3/mmc, lies 47 meV per atom below the crystal. That structure has a formation energy of −1.810 eV per atom and 11.8 Å³ per atom, and is listed with 10 atoms in its primitive cell. On its own mesh of k-points, that structure's gap is 2.0 eV in r²SCAN+U (a full calculation may find another magnetic order, and a gap that differs by about 1 eV).", "The relaxed crystal is itself among the listed phases, one built by analogy with a form of TlFeO₃.", "Occupations of the d shells' natural orbitals, out of 1 for each spin, with U = 2.5 eV on Fe: Fe, majority 1.00 × 3, 0.99 × 2 and minority 0.28, 0.26, 0.09, 0.08 × 2.", "The band gap is indirect, from the zone-boundary point k = (0, 0.5, 0.5) to Γ. The least direct gap lies at Γ. Here k is in the reciprocal axes of the conventional cell."]}, "run_times": {"relaxation_and_ground_state": ["The learned potential PET-OMat, first guess at the structure, which DFT may not use (20 atoms): 6 s on 4 vCPUs (AMD EPYC).", "r²SCAN+U single point, 17 runs: from 9 s (20 atoms, 36 k-points, light settings) to 36 s (40 atoms, 16 k-points, spin-polarised, light settings) on 4 vCPUs, summing to 6.6 min.", "r²SCAN+U single point, 7 runs (spin-polarised): from 5 s (20 atoms, 36 k-points, light settings) to 16 s (40 atoms, 16 k-points, light settings) on 16 vCPUs, summing to 67 s.", "r²SCAN+U relaxation, 3 runs (20 atoms, spin-polarised): from 7 s (36 k-points, 5 steps) to 47 s (200 k-points, 9 steps) on 16 vCPUs (AMD EPYC), summing to 62 s.", "r²SCAN+U search for the lowest filling of the orbitals (20 atoms, 18 k-points, spin-polarised, light settings): 43 s on 4 vCPUs (Intel Xeon).", "r²SCAN+U single point with band energies, 2 runs (20 atoms, 200 k-points, spin-polarised): 18 s (bands at 101 k-points) and 18 s (bands at 10 k-points) on 16 vCPUs (AMD EPYC).", "Together these used 74 vCPU-minutes."]}}